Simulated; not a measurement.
{"material": "amorphous AlN on GaSb", "family": "amorphous insulators on silicon, germanium and other cubic channels", "design": {"channel": "GaSb", "host": "Al", "guest": null, "share": 0.1, "nitrogen": 1}, "what": "one periodic stack of amorphous AlN and GaSb(001), with two interfaces", "formula": "Al110Ga48N118Sb40", "method": "A stack is periodic, with two abrupt interfaces on GaSb(001), and has no native oxide, interlayer, hydrogen or fixed charge. Both of the channel's faces end in Ga. The insulator has just enough extra anions to take the electrons of the faces' cut bonds. The insulator was melted and quenched between the faces by the learned potential PET-MAD, with every mass set to 25 u, under restraints that keep the channel whole, its back bonds free of anions, the anions apart and the film unpolarised. Then r²SCAN relaxed it for up to about eight steps at one k-point, with the channel's inner planes held, and lined up the two sides by the potentials at their atoms. The insulator's edges are medians over 6 cells of the glass alone, which PET-MAD quenched and r²SCAN relaxed. They are from PBE0 with 1/ε∞ of exact exchange, in one snapshot of PET-MAD's zero-point and 300 K vibrations. The channel's edges are HSE06's at r²SCAN's lattice, with the valence edge raised as spin–orbit coupling raises r²SCAN's. The code is our DFT code, but for the channel's lattice and spin–orbit shift and the glass's ε∞, which are VASP's.", "check_against_measurements": {"summary": "This method failed its check, against internal photoemission from one group on 12 channels and photoemission from seven groups on silicon. Between channels, a change in the insulator's conduction edge over the channel's valence edge was 0.68 eV off (root mean square), where 0.5 was allowed and predicting no change gives 0.70. A change of insulator was 0.69 eV off for electrons, against 0.64, and 0.87 for holes, against 0.92. Without silica, both were about twice as far off as predicting no change. Against internal photoemission, the conduction edges of insulators other than silica lay 0.5 eV too low on silicon, on average, and 0.5 eV too high on germanium. Barriers for holes were 0.7 eV too high on average, and Al₂O₃'s and HfO₂'s on silicon 0.9 to 2.3 eV too high. Nine of the alloy channels weren't compared, SiGe among them. The channel's gap, which the barrier for electrons subtracts, is unchecked, as are the density, the permittivity and the bonds.", "properties": {}}, "caveats": ["The potential feels no long-range field, and it sets where the ions near the interface end up, and so the interface's dipole. Melting eight pairs again in r²SCAN moved their mean barriers by up to 0.7 eV, and the standard errors leave that out.", "A stack has a gap if r²SCAN gives it over 0.3 eV at its one k-point. The others are averaged in, and the mean is unsound if they are the majority.", "By our own rule, a cell is partly crystallised if its cations' strongest Bragg peak is over half a perfect crystal's. Glassy ones have 0.15 to 0.4 of it, and some lie between.", "The hybrid's gaps of these glasses can miss those of real films by about 2 eV either way. Silica's is 9.9 eV against a measured 8.9 (Afanas'ev and Stesmans, 2000)."], "this_stack": {"electron_barrier_ev": 1.6, "hole_barrier_ev": 1.522, "r2scan_gap_at_one_k_point_ev": 0.077}, "mean_of_all_stacks": {"electron_barrier_ev": 1.417, "hole_barrier_ev": 1.705, "percent_with_a_gap": 50.0}, "partly_crystallised": false, "strongest_bragg_peak_of_the_cations": 0.187, "mean_atom_of_the_channel_faces": {"bonds_to_insulator_anions": 1.562, "bonds_to_insulator_cations": 0.438, "bonds_along_the_face": 0.125, "share_with_under_four_bonds": 0.438}, "largest_force_left_ev_angstrom": 0.875, "quench_ps": 14.1, "structure_from_learned_potential": {"lattice_angstrom": [[12.272, 0.0, 0.0], [0.0, 12.272, 0.0], [0.0, 0.0, 35.73]], "sites_fractional": [["Ga", 0.0107, 0.0291, 0.4212], ["Ga", 0.2453, 0.2775, 0.4533], ["Ga", 0.9873, 0.5016, 0.4228], ["Ga", 0.2857, 0.7641, 0.423], ["Ga", 0.559, 0.0742, 0.4311], ["Ga", 0.7307, 0.1994, 0.4286], ["Ga", 0.4723, 0.4654, 0.4412], ["Ga", 0.7417, 0.7223, 0.4197], ["Sb", 0.1301, 0.3689, 0.3901], ["Sb", 0.376, 0.1418, 0.3926], ["Sb", 0.1341, 0.881, 0.387], ["Sb", 0.3797, 0.6075, 0.386], ["Sb", 0.623, 0.3695, 0.3925], ["Sb", 0.8686, 0.1214, 0.3777], ["Sb", 0.6178, 0.8774, 0.3904], ["Sb", 0.8792, 0.6247, 0.3768], ["Ga", 0.0038, 0.2545, 0.3431], ["Ga", 0.2643, 0.0126, 0.3456], ["Ga", 0.0096, 0.76, 0.3416], ["Ga", 0.2446, 0.4949, 0.3436], ["Ga", 0.4964, 0.2515, 0.3458], ["Ga", 0.7406, 0.9868, 0.3421], ["Ga", 0.5001, 0.7491, 0.3449], ["Ga", 0.7398, 0.4921, 0.3434], ["Sb", 0.125, 0.125, 0.3005], ["Sb", 0.375, 0.375, 0.3005], ["Sb", 0.125, 0.625, 0.3005], ["Sb", 0.375, 0.875, 0.3005], ["Sb", 0.625, 0.125, 0.3005], ["Sb", 0.875, 0.375, 0.3005], ["Sb", 0.625, 0.625, 0.3005], ["Sb", 0.875, 0.875, 0.3005], ["Ga", 0.0, 0.0, 0.2576], ["Ga", 0.25, 0.25, 0.2576], ["Ga", 0.0, 0.5, 0.2576], ["Ga", 0.25, 0.75, 0.2576], ["Ga", 0.5, 0.0, 0.2576], ["Ga", 0.75, 0.25, 0.2576], ["Ga", 0.5, 0.5, 0.2576], ["Ga", 0.75, 0.75, 0.2576], ["Sb", 0.125, 0.375, 0.2147], ["Sb", 0.375, 0.125, 0.2147], ["Sb", 0.125, 0.875, 0.2147], ["Sb", 0.375, 0.625, 0.2147], ["Sb", 0.625, 0.375, 0.2147], ["Sb", 0.875, 0.125, 0.2147], ["Sb", 0.625, 0.875, 0.2147], ["Sb", 0.875, 0.625, 0.2147], ["Ga", 0.0, 0.25, 0.1717], ["Ga", 0.25, 0.0, 0.1717], ["Ga", 0.0, 0.75, 0.1717], ["Ga", 0.25, 0.5, 0.1717], ["Ga", 0.5, 0.25, 0.1717], ["Ga", 0.75, 0.0, 0.1717], ["Ga", 0.5, 0.75, 0.1717], ["Ga", 0.75, 0.5, 0.1717], ["Sb", 0.125, 0.125, 0.1288], ["Sb", 0.375, 0.375, 0.1288], ["Sb", 0.125, 0.625, 0.1288], ["Sb", 0.375, 0.875, 0.1288], ["Sb", 0.625, 0.125, 0.1288], ["Sb", 0.875, 0.375, 0.1288], ["Sb", 0.625, 0.625, 0.1288], ["Sb", 0.875, 0.875, 0.1288], ["Ga", 0.9923, 0.0061, 0.0855], ["Ga", 0.2526, 0.25, 0.0819], ["Ga", 0.0004, 0.4965, 0.0834], ["Ga", 0.2571, 0.7436, 0.0863], ["Ga", 0.4924, 0.0045, 0.0825], ["Ga", 0.7513, 0.2512, 0.083], ["Ga", 0.498, 0.4959, 0.0826], ["Ga", 0.7522, 0.7518, 0.0846], ["Sb", 0.1203, 0.3708, 0.0368], ["Sb", 0.3721, 0.1253, 0.0356], ["Sb", 0.121, 0.8682, 0.0485], ["Sb", 0.3794, 0.6295, 0.0386], ["Sb", 0.6158, 0.3641, 0.037], ["Sb", 0.8783, 0.1323, 0.0398], ["Sb", 0.6294, 0.8803, 0.0404], ["Sb", 0.8614, 0.6143, 0.0409], ["Ga", 0.0254, 0.2196, 0.9837], ["Ga", 0.2093, 0.0051, 0.0001], ["Ga", 0.0036, 0.7363, 0.0058], ["Ga", 0.2279, 0.5237, 0.9959], ["Ga", 0.5357, 0.2193, 0.9797], ["Ga", 0.7385, 0.0182, 0.994], ["Ga", 0.5355, 0.7395, 0.9948], ["Ga", 0.7048, 0.5135, 0.9921], ["Al", 0.0888, 0.7534, 0.6955], ["N", 0.6848, 0.9925, 0.6346], ["N", 0.5522, 0.2056, 0.6074], ["N", 0.91, 0.9322, 0.7639], ["Al", 0.6877, 0.4738, 0.7604], ["N", 0.8959, 0.2604, 0.9448], ["Al", 0.4969, 0.695, 0.52], ["N", 0.379, 0.2036, 0.7891], ["Al", 0.8441, 0.0165, 0.6362], ["N", 0.8271, 0.253, 0.4635], ["N", 0.8512, 0.9383, 0.8609], ["Al", 0.248, 0.1238, 0.6638], ["N", 0.0338, 0.9161, 0.9059], ["N", 0.1196, 0.1785, 0.6813], ["N", 0.6312, 0.9562, 0.8904], ["Al", 0.1999, 0.2248, 0.5871], ["Al", 0.5896, 0.5001, 0.5168], ["N", 0.445, 0.0008, 0.7444], ["Al", 0.5964, 0.9756, 0.7642], ["Al", 0.9753, 0.1849, 0.8013], ["N", 0.9323, 0.9732, 0.5397], ["N", 0.399, 0.7114, 0.7448], ["Al", 0.7377, 0.3928, 0.5685], ["N", 0.054, 0.4051, 0.8902], ["Al", 0.288, 0.6277, 0.7245], ["Al", 0.956, 0.6031, 0.5645], ["N", 0.2584, 0.6881, 0.8228], ["N", 0.7688, 0.3542, 0.7366], ["Al", 0.7293, 0.1265, 0.5751], ["N", 0.2696, 0.9809, 0.9511], ["N", 0.5578, 0.6143, 0.6816], ["Al", 0.198, 0.0098, 0.5179], ["N", 0.7619, 0.349, 0.8768], ["N", 0.9748, 0.4551, 0.7428], ["Al", 0.3385, 0.7353, 0.8674], ["N", 0.2058, 0.5677, 0.6068], ["Al", 0.118, 0.4369, 0.7329], ["N", 0.6402, 0.6474, 0.8914], ["Al", 0.459, 0.5187, 0.6613], ["Al", 0.2167, 0.9561, 0.7179], ["N", 0.2597, 0.1475, 0.4869], ["Al", 0.9783, 0.0159, 0.8736], ["Al", 0.5461, 0.9188, 0.8487], ["Al", 0.1293, 0.7097, 0.6118], ["Al", 0.9814, 0.8024, 0.7565], ["N", 0.0884, 0.5226, 0.8257], ["Al", 0.5498, 0.5953, 0.8555], ["N", 0.5066, 0.0272, 0.4784], ["N", 0.2102, 0.0589, 0.7544], ["N", 0.9323, 0.2476, 0.5322], ["N", 0.2097, 0.327, 0.7471], ["N", 0.33, 0.4436, 0.8146], ["N", 0.1995, 0.588, 0.496], ["N", 0.6251, 0.7818, 0.6092], ["N", 0.7883, 0.7707, 0.5396], ["Al", 0.972, 0.1153, 0.5592], ["N", 0.4673, 0.7823, 0.9505], ["Al", 0.6162, 0.1068, 0.9099], ["Al", 0.9037, 0.6639, 0.6811], ["Al", 0.8763, 0.4119, 0.7036], ["Al", 0.5178, 0.6644, 0.9237], ["Al", 0.0604, 0.0089, 0.7664], ["N", 0.7077, 0.2375, 0.663], ["N", 0.2245, 0.6938, 0.6814], ["Al", 0.8856, 0.9949, 0.4909], ["Al", 0.3858, 0.4643, 0.8691], ["N", 0.5185, 0.6338, 0.8045], ["Al", 0.4269, 0.2302, 0.6488], ["Al", 0.3474, 0.872, 0.5703], ["N", 0.4292, 0.8344, 0.8382], ["Al", 0.0162, 0.2717, 0.9117], ["N", 0.3114, 0.1713, 0.6167], ["Al", 0.5237, 0.6101, 0.7361], ["Al", 0.4278, 0.9689, 0.6526], ["N", 0.0256, 0.7331, 0.5726], ["N", 0.3445, 0.9696, 0.5285], ["N", 0.7419, 0.4477, 0.5161], ["N", 0.7547, 0.1336, 0.8897], ["Al", 0.275, 0.3593, 0.7014], ["Al", 0.1575, 0.6867, 0.9283], ["N", 0.7076, 0.0867, 0.7434], ["N", 0.8642, 0.1321, 0.6014], ["Al", 0.4732, 0.4845, 0.8017], ["N", 0.6986, 0.2522, 0.5483], ["Al", 0.8433, 0.2557, 0.6361], ["Al", 0.5542, 0.268, 0.5596], ["N", 0.0049, 0.1533, 0.7496], ["Al", 0.327, 0.658, 0.5906], ["Al", 0.6493, 0.7215, 0.7822], ["N", 0.5632, 0.8231, 0.5038], ["N", 0.3438, 0.5025, 0.6944], ["N", 0.6176, 0.6303, 0.9692], ["N", 0.419, 0.6135, 0.8844], ["N", 0.4797, 0.564, 0.4852], ["Al", 0.1687, 0.2348, 0.5179], ["Al", 0.0093, 0.5439, 0.8753], ["N", 0.8414, 0.9868, 0.9502], ["N", 0.5965, 0.6159, 0.5495], ["N", 0.6559, 0.4522, 0.6076], ["N", 0.4946, 0.3702, 0.6616], ["Al", 0.971, 0.774, 0.9111], ["N", 0.3613, 0.7262, 0.544], ["Al", 0.2706, 0.3068, 0.7965], ["N", 0.0923, 0.3202, 0.6048], ["Al", 0.7924, 0.2948, 0.5102], ["N", 0.9806, 0.6867, 0.7232], ["N", 0.7805, 0.7464, 0.6742], ["N", 0.3252, 0.3735, 0.9037], ["Al", 0.8329, 0.0123, 0.7294], ["Al", 0.3448, 0.0675, 0.7767], ["N", 0.4896, 0.0945, 0.6681], ["N", 0.0422, 0.7724, 0.9581], ["N", 0.5979, 0.8338, 0.7517], ["N", 0.9927, 0.7061, 0.7973], ["N", 0.9559, 0.5188, 0.4721], ["N", 0.7894, 0.5029, 0.948], ["N", 0.4447, 0.5998, 0.6164], ["Al", 0.0813, 0.4798, 0.4994], ["Al", 0.1871, 0.1181, 0.9352], ["N", 0.5341, 0.2201, 0.8915], ["N", 0.4481, 0.8274, 0.6702], ["N", 0.0198, 0.721, 0.6488], ["N", 0.8519, 0.8834, 0.6104], ["Al", 0.0294, 0.5955, 0.7619], ["Al", 0.33, 0.5253, 0.4894], ["Al", 0.1603, 0.4439, 0.5796], ["Al", 0.2206, 0.5454, 0.6604], ["N", 0.1289, 0.1225, 0.5525], ["Al", 0.0743, 0.3135, 0.657], ["N", 0.2767, 0.9697, 0.6709], ["N", 0.1477, 0.4257, 0.6796], ["Al", 0.6113, 0.3146, 0.8591], ["N", 0.4385, 0.1936, 0.5403], ["Al", 0.6969, 0.2286, 0.719], ["N", 0.9866, 0.1697, 0.8752], ["N", 0.1793, 0.5656, 0.7533], ["N", 0.2626, 0.7928, 0.6079], ["Al", 0.2963, 0.8119, 0.6586], ["Al", 0.4969, 0.366, 0.7139], ["Al", 0.8187, 0.4443, 0.8433], ["N", 0.5309, 0.4429, 0.8487], ["N", 0.8534, 0.3764, 0.6013], ["Al", 0.0652, 0.3743, 0.8373], ["Al", 0.8091, 0.9047, 0.5606], ["N", 0.8687, 0.5764, 0.8608], ["N", 0.6247, 0.0099, 0.8144], ["N", 0.6585, 0.125, 0.9622], ["N", 0.2578, 0.7945, 0.9072], ["N", 0.1019, 0.3202, 0.4806], ["Al", 0.5259, 0.7167, 0.6439], ["Al", 0.4002, 0.7326, 0.7994], ["N", 0.2424, 0.3379, 0.5501], ["N", 0.5019, 0.4086, 0.5483], ["Al", 0.8069, 0.138, 0.9379], ["Al", 0.6169, 0.3324, 0.6367], ["Al", 0.9184, 0.753, 0.6127], ["Al", 0.8117, 0.377, 0.9255], ["N", 0.8339, 0.1209, 0.8152], ["Al", 0.8567, 0.6356, 0.8113], ["N", 0.8361, 0.6222, 0.5957], ["Al", 0.423, 0.1132, 0.5859], ["Al", 0.0291, 0.8525, 0.5422], ["N", 0.7378, 0.6613, 0.466], ["N", 0.6753, 0.6174, 0.7444], ["Al", 0.1044, 0.6836, 0.834], ["N", 0.7484, 0.7344, 0.8191], ["Al", 0.7173, 0.7851, 0.4956], ["N", 0.6775, 0.9961, 0.5551], ["Al", 0.9717, 0.2283, 0.48], ["N", 0.9333, 0.296, 0.6746], ["Al", 0.1855, 0.9301, 0.9054], ["N", 0.1984, 0.0682, 0.8864], ["Al", 0.5364, 0.5217, 0.585], ["Al", 0.7073, 0.694, 0.5737], ["Al", 0.1515, 0.1917, 0.7364], ["Al", 0.7292, 0.0262, 0.8545], ["N", 0.5259, 0.4561, 0.7532], ["Al", 0.2257, 0.5462, 0.8039], ["N", 0.6349, 0.2626, 0.8101], ["Al", 0.451, 0.133, 0.7153], ["N", 0.7575, 0.9308, 0.4789], ["Al", 0.4714, 0.8375, 0.7251], ["Al", 0.8164, 0.5486, 0.4857], ["N", 0.8859, 0.0471, 0.6835], ["Al", 0.3795, 0.333, 0.5282], ["N", 0.0655, 0.6798, 0.8856], ["Al", 0.1279, 0.1383, 0.8499], ["N", 0.9937, 0.0774, 0.4687], ["N", 0.9246, 0.3268, 0.8191], ["Al", 0.7018, 0.1387, 0.7941], ["N", 0.1882, 0.5461, 0.947], ["N", 0.1397, 0.2635, 0.943], ["Al", 0.7306, 0.8432, 0.6418], ["Al", 0.7641, 0.698, 0.868], ["N", 0.1045, 0.8712, 0.7301], ["Al", 0.9939, 0.9529, 0.9545], ["Al", 0.4302, 0.2818, 0.9195], ["Al", 0.2412, 0.7428, 0.5067], ["Al", 0.799, 0.5041, 0.626], ["Al", 0.6225, 0.1173, 0.6492], ["N", 0.823, 0.5299, 0.6759], ["N", 0.4479, 0.9652, 0.5988], ["N", 0.1443, 0.2565, 0.8196], ["Al", 0.5157, 0.2512, 0.7824], ["Al", 0.4304, 0.8914, 0.4905], ["Al", 0.5963, 0.9297, 0.5952], ["Al", 0.9741, 0.1597, 0.6974], ["Al", 0.704, 0.6326, 0.6947], ["N", 0.3397, 0.2255, 0.6921], ["N", 0.3356, 0.796, 0.4681], ["N", 0.0406, 0.0342, 0.8188], ["N", 0.5475, 0.2379, 0.7314], ["N", 0.7925, 0.4989, 0.7962], ["N", 0.8186, 0.7583, 0.9133], ["Al", 0.8766, 0.3902, 0.7751], ["N", 0.1471, 0.8652, 0.5144], ["Al", 0.3947, 0.0979, 0.505], ["Al", 0.3503, 0.859, 0.9422], ["Al", 0.6293, 0.967, 0.5051], ["Al", 0.9722, 0.3481, 0.5715], ["N", 0.0313, 0.4795, 0.5503], ["N", 0.3569, 0.3812, 0.4727], ["Al", 0.1878, 0.4035, 0.9228], ["Al", 0.8427, 0.22, 0.8587], ["Al", 0.7332, 0.6349, 0.9334], ["Al", 0.7748, 0.9045, 0.9089], ["Al", 0.892, 0.9756, 0.8126], ["N", 0.0793, 0.0686, 0.9727]]}, "structure_after_r2scan": {"lattice_angstrom": [[12.272, 0.0, 0.0], [0.0, 12.272, 0.0], [0.0, 0.0, 35.73]], "sites_fractional": [["Ga", 0.0086, 0.0371, 0.424], ["Ga", 0.2417, 0.2877, 0.4586], ["Ga", 0.9864, 0.5058, 0.4269], ["Ga", 0.2882, 0.7709, 0.4265], ["Ga", 0.5692, 0.08, 0.4364], ["Ga", 0.7353, 0.2134, 0.4307], ["Ga", 0.4727, 0.473, 0.4448], ["Ga", 0.74, 0.7223, 0.4224], ["Sb", 0.1306, 0.3718, 0.3921], ["Sb", 0.3808, 0.1363, 0.3924], ["Sb", 0.1325, 0.8846, 0.3903], ["Sb", 0.379, 0.611, 0.389], ["Sb", 0.6202, 0.3752, 0.3951], ["Sb", 0.8657, 0.1262, 0.3793], ["Sb", 0.6172, 0.8794, 0.3922], ["Sb", 0.8788, 0.6251, 0.3785], ["Ga", 0.0046, 0.2543, 0.3441], ["Ga", 0.2617, 0.011, 0.3462], ["Ga", 0.011, 0.7616, 0.3432], ["Ga", 0.247, 0.4972, 0.3448], ["Ga", 0.4985, 0.253, 0.3466], ["Ga", 0.7413, 0.9874, 0.3431], ["Ga", 0.5017, 0.7501, 0.3461], ["Ga", 0.7398, 0.4923, 0.3446], ["Sb", 0.125, 0.125, 0.3005], ["Sb", 0.375, 0.375, 0.3005], ["Sb", 0.125, 0.625, 0.3005], ["Sb", 0.375, 0.875, 0.3005], ["Sb", 0.625, 0.125, 0.3005], ["Sb", 0.875, 0.375, 0.3005], ["Sb", 0.625, 0.625, 0.3005], ["Sb", 0.875, 0.875, 0.3005], ["Ga", 0.0, 0.0, 0.2576], ["Ga", 0.25, 0.25, 0.2576], ["Ga", 0.0, 0.5, 0.2576], ["Ga", 0.25, 0.75, 0.2576], ["Ga", 0.5, 0.0, 0.2576], ["Ga", 0.75, 0.25, 0.2576], ["Ga", 0.5, 0.5, 0.2576], ["Ga", 0.75, 0.75, 0.2576], ["Sb", 0.125, 0.375, 0.2147], ["Sb", 0.375, 0.125, 0.2147], ["Sb", 0.125, 0.875, 0.2147], ["Sb", 0.375, 0.625, 0.2147], ["Sb", 0.625, 0.375, 0.2147], ["Sb", 0.875, 0.125, 0.2147], ["Sb", 0.625, 0.875, 0.2147], ["Sb", 0.875, 0.625, 0.2147], ["Ga", 0.0, 0.25, 0.1717], ["Ga", 0.25, 0.0, 0.1717], ["Ga", 0.0, 0.75, 0.1717], ["Ga", 0.25, 0.5, 0.1717], ["Ga", 0.5, 0.25, 0.1717], ["Ga", 0.75, 0.0, 0.1717], ["Ga", 0.5, 0.75, 0.1717], ["Ga", 0.75, 0.5, 0.1717], ["Sb", 0.125, 0.125, 0.1288], ["Sb", 0.375, 0.375, 0.1288], ["Sb", 0.125, 0.625, 0.1288], ["Sb", 0.375, 0.875, 0.1288], ["Sb", 0.625, 0.125, 0.1288], ["Sb", 0.875, 0.375, 0.1288], ["Sb", 0.625, 0.625, 0.1288], ["Sb", 0.875, 0.875, 0.1288], ["Ga", 0.9938, 0.005, 0.087], ["Ga", 0.2536, 0.254, 0.0826], ["Ga", 0.0022, 0.4967, 0.0845], ["Ga", 0.2584, 0.7425, 0.0875], ["Ga", 0.4985, 0.0017, 0.0839], ["Ga", 0.7529, 0.2494, 0.0851], ["Ga", 0.4952, 0.4971, 0.0839], ["Ga", 0.7537, 0.7514, 0.0859], ["Sb", 0.1217, 0.3737, 0.0381], ["Sb", 0.376, 0.1227, 0.0372], ["Sb", 0.1241, 0.8694, 0.0504], ["Sb", 0.3807, 0.631, 0.04], ["Sb", 0.6257, 0.3718, 0.0399], ["Sb", 0.8814, 0.1334, 0.042], ["Sb", 0.6355, 0.8813, 0.0422], ["Sb", 0.865, 0.6167, 0.0425], ["Ga", 0.0215, 0.2276, 0.9885], ["Ga", 0.2099, 0.0055, 0.0024], ["Ga", 0.0025, 0.744, 0.0066], ["Ga", 0.2276, 0.5299, 0.9979], ["Ga", 0.5629, 0.1981, 0.9987], ["Ga", 0.7508, 0.0139, 0.997], ["Ga", 0.5355, 0.7417, 0.9994], ["Ga", 0.7115, 0.5231, 0.9956], ["Al", 0.0889, 0.7613, 0.6987], ["N", 0.6854, 0.9964, 0.6397], ["N", 0.5484, 0.2141, 0.6122], ["N", 0.9118, 0.9393, 0.7685], ["Al", 0.6868, 0.4796, 0.7636], ["N", 0.8926, 0.2678, 0.9507], ["Al", 0.4984, 0.7013, 0.5238], ["N", 0.3778, 0.2094, 0.7992], ["Al", 0.8433, 0.0219, 0.6402], ["N", 0.8283, 0.2647, 0.4674], ["N", 0.8516, 0.9462, 0.8653], ["Al", 0.249, 0.1296, 0.6678], ["N", 0.0489, 0.9356, 0.9073], ["N", 0.1206, 0.1844, 0.6857], ["N", 0.632, 0.9609, 0.8948], ["Al", 0.2005, 0.231, 0.5913], ["Al", 0.5897, 0.5057, 0.5206], ["N", 0.4466, 0.0097, 0.7496], ["Al", 0.5967, 0.9822, 0.7684], ["Al", 0.9787, 0.1946, 0.8052], ["N", 0.9328, 0.9798, 0.5432], ["N", 0.4011, 0.7131, 0.7492], ["Al", 0.7376, 0.3995, 0.5727], ["N", 0.0428, 0.414, 0.8956], ["Al", 0.2876, 0.6325, 0.7284], ["Al", 0.9541, 0.6102, 0.5671], ["N", 0.2601, 0.6943, 0.827], ["N", 0.7691, 0.3596, 0.741], ["Al", 0.7373, 0.1326, 0.5768], ["N", 0.2754, 0.9924, 0.9541], ["N", 0.559, 0.6192, 0.6851], ["Al", 0.2, 0.0163, 0.5219], ["N", 0.7592, 0.3559, 0.8819], ["N", 0.9746, 0.4619, 0.7474], ["Al", 0.3408, 0.7413, 0.8707], ["N", 0.2063, 0.5735, 0.6111], ["Al", 0.1181, 0.4418, 0.737], ["N", 0.6401, 0.6541, 0.8961], ["Al", 0.4594, 0.5231, 0.6651], ["Al", 0.2163, 0.9627, 0.722], ["N", 0.26, 0.1554, 0.4911], ["Al", 0.9768, 0.0253, 0.8758], ["Al", 0.5494, 0.9225, 0.8521], ["Al", 0.1302, 0.7153, 0.6147], ["Al", 0.9822, 0.8094, 0.7601], ["N", 0.0937, 0.5298, 0.833], ["Al", 0.5491, 0.5985, 0.8606], ["N", 0.5086, 0.0344, 0.4828], ["N", 0.2105, 0.0658, 0.7588], ["N", 0.9312, 0.2524, 0.5365], ["N", 0.2104, 0.3321, 0.7514], ["N", 0.3308, 0.4513, 0.8181], ["N", 0.2004, 0.5947, 0.5008], ["N", 0.6267, 0.7872, 0.6131], ["N", 0.7911, 0.7755, 0.5429], ["Al", 0.9744, 0.1212, 0.5628], ["N", 0.4655, 0.7856, 0.9558], ["Al", 0.6106, 0.1087, 0.9142], ["Al", 0.9033, 0.6727, 0.6839], ["Al", 0.8763, 0.4178, 0.7074], ["Al", 0.5174, 0.6696, 0.9279], ["Al", 0.0616, 0.0157, 0.7707], ["N", 0.7075, 0.2428, 0.6671], ["N", 0.2243, 0.7002, 0.6861], ["Al", 0.8871, 0.0016, 0.494], ["Al", 0.3826, 0.4706, 0.8723], ["N", 0.5211, 0.638, 0.8105], ["Al", 0.4283, 0.2354, 0.6525], ["Al", 0.3495, 0.8775, 0.574], ["N", 0.4324, 0.8383, 0.8426], ["Al", 0.0124, 0.2799, 0.9171], ["N", 0.3114, 0.177, 0.6212], ["Al", 0.5235, 0.6129, 0.7378], ["Al", 0.4293, 0.9739, 0.6565], ["N", 0.0266, 0.7389, 0.576], ["N", 0.3465, 0.9764, 0.5327], ["N", 0.7428, 0.455, 0.5208], ["N", 0.749, 0.1436, 0.8943], ["Al", 0.2749, 0.365, 0.7049], ["Al", 0.1602, 0.7003, 0.9296], ["N", 0.7094, 0.0917, 0.7479], ["N", 0.8663, 0.1378, 0.6056], ["Al", 0.4746, 0.4907, 0.8055], ["N", 0.6988, 0.259, 0.5527], ["Al", 0.8434, 0.2618, 0.64], ["Al", 0.5539, 0.2737, 0.5639], ["N", 0.0061, 0.16, 0.7539], ["Al", 0.3278, 0.6632, 0.5944], ["Al", 0.6469, 0.7245, 0.7865], ["N", 0.5647, 0.8302, 0.5088], ["N", 0.3434, 0.5085, 0.6983], ["N", 0.6205, 0.6357, 0.9739], ["N", 0.4178, 0.6174, 0.8901], ["N", 0.4801, 0.5708, 0.4895], ["Al", 0.1688, 0.2411, 0.5224], ["Al", 0.0076, 0.5543, 0.879], ["N", 0.8474, 0.9928, 0.9529], ["N", 0.597, 0.6217, 0.5537], ["N", 0.656, 0.4586, 0.6121], ["N", 0.496, 0.3747, 0.6667], ["Al", 0.974, 0.7903, 0.9119], ["N", 0.363, 0.733, 0.5484], ["Al", 0.2687, 0.3151, 0.8006], ["N", 0.092, 0.3259, 0.6089], ["Al", 0.7919, 0.3028, 0.514], ["N", 0.9799, 0.6957, 0.7263], ["N", 0.7797, 0.7559, 0.68], ["N", 0.3089, 0.3729, 0.9015], ["Al", 0.8334, 0.0166, 0.7331], ["Al", 0.3452, 0.0784, 0.7801], ["N", 0.4918, 0.0994, 0.672], ["N", 0.0419, 0.7944, 0.9604], ["N", 0.5951, 0.8395, 0.7574], ["N", 0.9928, 0.7092, 0.8006], ["N", 0.9566, 0.5268, 0.4763], ["N", 0.7966, 0.513, 0.9522], ["N", 0.445, 0.6051, 0.6206], ["Al", 0.0817, 0.4865, 0.5035], ["Al", 0.1876, 0.1342, 0.9419], ["N", 0.5178, 0.2165, 0.8972], ["N", 0.4483, 0.832, 0.6746], ["N", 0.0208, 0.7276, 0.6522], ["N", 0.8529, 0.889, 0.6143], ["Al", 0.0283, 0.6036, 0.7632], ["Al", 0.3301, 0.5334, 0.4922], ["Al", 0.1602, 0.45, 0.5834], ["Al", 0.2197, 0.552, 0.6643], ["N", 0.1306, 0.1281, 0.5568], ["Al", 0.0742, 0.3191, 0.6609], ["N", 0.2779, 0.9755, 0.6756], ["N", 0.1472, 0.4314, 0.684], ["Al", 0.606, 0.317, 0.8647], ["N", 0.4384, 0.1997, 0.5446], ["Al", 0.6967, 0.2336, 0.7226], ["N", 0.9883, 0.1754, 0.8818], ["N", 0.1782, 0.571, 0.7576], ["N", 0.2636, 0.7982, 0.612], ["Al", 0.2965, 0.8173, 0.6624], ["Al", 0.4954, 0.368, 0.7187], ["Al", 0.8151, 0.4503, 0.8473], ["N", 0.5284, 0.4462, 0.8538], ["N", 0.8534, 0.3826, 0.6057], ["Al", 0.0616, 0.3839, 0.8421], ["Al", 0.8103, 0.9099, 0.5641], ["N", 0.8667, 0.5826, 0.8649], ["N", 0.6273, 0.015, 0.8189], ["N", 0.6604, 0.1227, 0.9674], ["N", 0.2615, 0.8087, 0.9098], ["N", 0.1015, 0.3285, 0.486], ["Al", 0.5265, 0.7221, 0.6474], ["Al", 0.4039, 0.7363, 0.8033], ["N", 0.2434, 0.3433, 0.555], ["N", 0.502, 0.4144, 0.5527], ["Al", 0.8075, 0.144, 0.9411], ["Al", 0.6163, 0.3377, 0.6404], ["Al", 0.9208, 0.7596, 0.6154], ["Al", 0.8157, 0.3876, 0.9291], ["N", 0.8351, 0.1276, 0.8206], ["Al", 0.8563, 0.6409, 0.8146], ["N", 0.8369, 0.6289, 0.5997], ["Al", 0.4223, 0.1187, 0.5895], ["Al", 0.0287, 0.8579, 0.5451], ["N", 0.7382, 0.6677, 0.4696], ["N", 0.6742, 0.623, 0.7483], ["Al", 0.1057, 0.6884, 0.8368], ["N", 0.7482, 0.741, 0.8231], ["Al", 0.7185, 0.7921, 0.4988], ["N", 0.6801, 0.0022, 0.5595], ["Al", 0.9714, 0.2368, 0.4836], ["N", 0.9335, 0.301, 0.679], ["Al", 0.2006, 0.9517, 0.9067], ["N", 0.2306, 0.106, 0.8918], ["Al", 0.537, 0.5278, 0.5888], ["Al", 0.7085, 0.6996, 0.577], ["Al", 0.1518, 0.1974, 0.7397], ["Al", 0.729, 0.0356, 0.8585], ["N", 0.5263, 0.4614, 0.7572], ["Al", 0.2263, 0.5526, 0.8077], ["N", 0.6327, 0.2627, 0.8165], ["Al", 0.4542, 0.137, 0.7186], ["N", 0.7579, 0.9387, 0.4833], ["Al", 0.4719, 0.8405, 0.729], ["Al", 0.8156, 0.5539, 0.4889], ["N", 0.8877, 0.0518, 0.6878], ["Al", 0.3795, 0.3392, 0.5319], ["N", 0.0656, 0.6914, 0.8886], ["Al", 0.1302, 0.1524, 0.8556], ["N", 0.9934, 0.0859, 0.472], ["N", 0.921, 0.3338, 0.8243], ["Al", 0.7039, 0.1442, 0.7981], ["N", 0.1862, 0.5576, 0.9496], ["N", 0.1355, 0.276, 0.9488], ["Al", 0.7323, 0.8474, 0.6455], ["Al", 0.7644, 0.7024, 0.8717], ["N", 0.1049, 0.8781, 0.7349], ["Al", 0.0027, 0.9601, 0.9564], ["Al", 0.3739, 0.2427, 0.8972], ["Al", 0.2432, 0.7499, 0.5105], ["Al", 0.7992, 0.5111, 0.6299], ["Al", 0.6228, 0.1232, 0.6517], ["N", 0.8235, 0.5373, 0.6801], ["N", 0.4492, 0.9709, 0.6031], ["N", 0.1399, 0.2672, 0.8242], ["Al", 0.5141, 0.2542, 0.7882], ["Al", 0.4326, 0.8983, 0.4942], ["Al", 0.5981, 0.936, 0.5994], ["Al", 0.9747, 0.1653, 0.7013], ["Al", 0.7051, 0.6389, 0.6986], ["N", 0.342, 0.2311, 0.6967], ["N", 0.3381, 0.8021, 0.4722], ["N", 0.0431, 0.0437, 0.8245], ["N", 0.5474, 0.2416, 0.7373], ["N", 0.7891, 0.5049, 0.8005], ["N", 0.8216, 0.7657, 0.9167], ["Al", 0.8749, 0.3976, 0.7793], ["N", 0.1487, 0.8722, 0.5186], ["Al", 0.3954, 0.1049, 0.5086], ["Al", 0.3534, 0.867, 0.9456], ["Al", 0.6302, 0.9727, 0.5095], ["Al", 0.9716, 0.3543, 0.5755], ["N", 0.031, 0.4859, 0.5548], ["N", 0.3574, 0.3878, 0.4774], ["Al", 0.1797, 0.4133, 0.9248], ["Al", 0.8413, 0.229, 0.8626], ["Al", 0.7353, 0.6431, 0.937], ["Al", 0.7747, 0.9097, 0.912], ["Al", 0.891, 0.9832, 0.8164], ["N", 0.0826, 0.0767, 0.9776]]}, "definitions": "The barrier for holes is the channel's valence edge less the insulator's, and that for electrons is the insulator's conduction edge less the channel's. By our own rule, the glass's valence edge passes over one filled level for every 20 anions, which in oxides usually puts it 0.2 to 0.7 eV under the highest, and with nitrogen can put it further. Its conduction edge passes over up to as many empty levels that are spread over fewer than ten atoms.", "run_times": ["r²SCAN and HSE06 on the channel's crystal in our DFT code (8 atoms): 64 s on 16 vCPUs (AMD EPYC).", "melt, quench and vibrations of the glass with PET-MAD, 6 runs (142 atoms): 3,089 to 3,964 s each on 4 vCPUs (AMD EPYC).", "r²SCAN relaxation of the glass in our DFT code, 6 runs (142 atoms): 77 to 174 s each on 16 vCPUs (AMD EPYC, Intel Xeon).", "levels of the glass in our DFT code, once with HSE06 and twice with dielectric-dependent PBE0, 6 runs (142 atoms): 147 to 551 s each on 16 vCPUs (AMD EPYC, Intel Xeon).", "melt and quench of the insulator on the channel with PET-MAD, 10 runs (316 atoms): 843 to 2,237 s each on 16 vCPUs (AMD EPYC, Intel Xeon).", "r²SCAN relaxation of the stack in our DFT code, 10 runs (316 atoms): 329 to 749 s each on 16 vCPUs (AMD EPYC, Intel Xeon)."]}